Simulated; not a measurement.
{"formula": "Zr2ON2", "space_group": "I4/mmm", "property": "electric field gradients and quadrupole couplings", "method": {"name": "r²SCAN", "program": "dft", "known_error": "In our tests on 74 crystals, 83 quadrupole couplings of various elements lay typically 10% from the measured ones, and within 25% four times in five, though small ones can be far off."}, "notes": ["The gradients are for atoms at rest. Vzz is the tensor's principal value of largest size. A coupling is the size of eQVzz/h, for the isotope's tabulated quadrupole moment Q (Stone, IAEA, INDC(NDS)-0833, 2021).", "The remaining notes are on the crystal's structure and ground state.", "The gap in r²SCAN is typically 20 to 30% too narrow, by our tests."], "structure": {"cell": {"a": 4.013, "c": 11.053}, "sites": [["Zr", "4e", 0, 0, 0.1776], ["O", "2a", 0, 0, 0], ["N", "4d", 0, 0.5, 0.25]], "relaxed_in": "r²SCAN", "starting_structure": "a calculated one from the Open Quantum Materials Database"}, "values": {"sites": {"Zr": {"Vzz_1e21_V_per_m2": 1.29, "asymmetry": 0.0, "isotope": "91Zr", "quadrupole_coupling_size_MHz": 5.51, "highest_NQR_line_MHz": 1.65}, "O": {"Vzz_1e21_V_per_m2": 0.125, "asymmetry": 0.0, "isotope": "17O", "quadrupole_coupling_size_MHz": 0.078, "highest_NQR_line_MHz": 0.023}, "N": {"Vzz_1e21_V_per_m2": -0.008, "asymmetry": 0.0, "Vzz_axis": "along c", "isotope": "14N", "quadrupole_coupling_size_MHz": 0.0042, "highest_NQR_line_MHz": 0.0031}}}, "ground_state": {"method": "r²SCAN", "program": "dft", "energy_above_hull_meV_per_atom": 53, "magnetic_order": "none"}, "notes_on_the_results": {"notes": ["By Löwdin's projections, N's p orbital along the axis of Vzz holds 1.50 electrons, and the two across it 1.41 each on average. These counts move charge from anions to cations, so they compare only between sites with like neighbours, and to about 0.03 electron. In our tests an imbalance of under 0.2 electron followed the gradient poorly.", "The remaining notes are on the crystal's structure and ground state.", "The crystal's relaxation began in space group C2/m with 5 atoms in the primitive cell, and ended within 0.03 Å of the higher symmetry of space group I4/mmm.", "The crystal lies 53 meV per atom above another structure of this formula, one from the Materials Project in space group P1."]}, "run_times": {"this_property": ["r²SCAN single point with electric field gradients (5 atoms, 512 k-points): 5 s on 4 vCPUs (AMD EPYC).", "r²SCAN single point (5 atoms, 512 k-points): 6 s on 4 vCPUs (AMD EPYC).", "Together these used 44 vCPU-seconds."]}}